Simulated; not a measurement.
{"formula": "LaPdCu", "space_group": "C2/m", "property": "orbital make-up of the electronic states", "method": {"name": "r²SCAN, with Löwdin's projections of the states", "program": "our DFT code", "known_error": "In our tests on 61 crystals, our DFT code and VASP agreed within 0.05 eV on a centre and 1 point on a share nine times in ten, but another choice of orbitals often changes a share by 10 to 60% of itself, and typically moves a centre by 0.1 eV, or by 0.3 for an early metal's d and 0.7 for a metal's p."}, "notes": ["Our DFT code projects the states on free atoms' orbitals, made orthogonal by Löwdin's method, and our own script averages over energy, so counts and shares are approximate.", "A shell's centre is the mean energy of the middle 80% of its filled states, over all its element's atoms, and its marks are the means around their 10% and 90% points. Its count includes its share of the bonds, so a formally empty shell has one too.", "Energies are from the Fermi level, and states are counted down to −12 eV, or −17 for La 5d. A shell may have gaps between its marks, so its centre is a mean and needn't be a level. Weight in a distant band can pull a mark far out, and the centre too.", "Densities of states are of both spins, and are converged to about 5%, except beside narrow peaks and in dips. Those at the Fermi level are averaged over about 0.1 eV, so beside a steep edge they take in its tail.", "The rest of the states lies in shells that aren't named, such as most elements' outer s, or in no orbital, as between the atoms. Most metals' empty p shells aren't projected on, so their neighbours' counts and shares take in part of that weight.", "The d shell of La is wide enough to take in part of the neighbours' states, so its weight in the filled states and at the Fermi level can be too high.", "The f shell of La is empty in the free atom, so its count is mixed in from other states, and its weight in the filled states and at the Fermi level depends much on the projection."], "caution": "The crystal's structure or ground state is in some doubt; see the notes after the results.", "values": {"filled_shells": {"La 5d": {"electrons_per_atom": 2.2, "centre_eV": -2.53, "lower_mark_eV": -4.6, "upper_mark_eV": -0.4}, "La 4f": {"electrons_per_atom": 0.2, "centre_eV": -2.29, "lower_mark_eV": -4.0, "upper_mark_eV": -0.3}, "Pd 4d": {"electrons_per_atom": 9.3, "centre_eV": -3.19, "lower_mark_eV": -4.2, "upper_mark_eV": -1.9}, "Cu 3d": {"electrons_per_atom": 9.7, "centre_eV": -2.97, "lower_mark_eV": -3.9, "upper_mark_eV": -2.1}}, "states_at_the_fermi_level_per_eV_per_atom": 0.6, "mean_states_per_eV_per_atom_in_ranges_from_the_fermi_level": {"−1.5 to 0 eV": 0.43, "−0.3 to 0 eV": 0.42, "0 to 0.3 eV": 0.75, "0 to 1.5 eV": 0.88}, "shares_at_the_fermi_level_percent": {"La 5d": 57, "Pd 4d": 8, "La 4f": 5, "Cu 3d": 4, "the rest": 26}, "states_at_the_fermi_level_per_eV_per_atom_of_its_element": {"La 5d": 1.04, "La 4f": 0.087, "Pd 4d": 0.14, "Cu 3d": 0.075}}, "structure": {"cell": {"a": 10.462, "b": 4.458, "c": 7.331, "beta": 132.62}, "sites": [["La", "4i", 0.0327, 0, 0.2834], ["Pd", "4i", 0.3249, 0, 0.2835], ["Cu", "4i", 0.3443, 0, 0.8915]], "relaxed_in": "r²SCAN", "starting_structure": "a calculated one from the Alexandria database"}, "ground_state": {"method": "r²SCAN", "program": "our DFT code", "energy_above_hull_meV_per_atom": 35, "magnetic_order": "none"}, "notes_on_the_results": {"notes": ["Within 1.5 eV of the Fermi level the density of states, per eV and atom and averaged over about 0.1 eV, is highest (1.27) at +1.45 eV. Within 1.5 eV of the Fermi level it is lowest (0.33) at −0.35 eV.", "The remaining notes are on the crystal's structure and ground state.", "Another structure of this formula, one from Alexandria in space group P-6m2, lies 12 meV per atom below the crystal."]}, "run_times": {"this_property": ["Our DFT code, r²SCAN single point with density of states (6 atoms, 9×9×9 k-mesh, 17×17×17 k-mesh for the density of states): 68 s on 16 vCPUs (Intel Xeon)."]}}